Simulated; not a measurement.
{"formula": "Ag4Zn8Ge", "space_group": "Pmm2", "property": "orbital make-up of the electronic states", "method": {"name": "r²SCAN, with Löwdin's projections of the states", "program": "our DFT code", "known_error": "In our tests on 61 crystals, our DFT code and VASP agreed within 0.05 eV on a centre and 1 point on a share nine times in ten, but another choice of orbitals often changes a share by 10 to 60% of itself, and typically moves a centre by 0.1 eV, or by 0.3 for an early metal's d and 0.7 for a metal's p."}, "notes": ["Our DFT code projects the states on free atoms' orbitals, made orthogonal by Löwdin's method, and our own script averages over energy, so counts and shares are approximate.", "A shell's centre is the mean energy of the middle 80% of its filled states, over all its element's atoms, and its marks are the means around their 10% and 90% points. Its count includes its share of the bonds, so a formally empty shell has one too.", "In our tests against measurement (in arXiv:1505.05245 and arXiv:2007.11150), r²SCAN put the d states of Zn and Cd 1.6 to 3.2 eV too high.", "Energies are from the Fermi level, and states are counted down to −12 eV, or −17 for Zn 3d, Ge 4s and Ge 4p. A shell may have gaps between its marks, so its centre is a mean and needn't be a level. Weight in a distant band can pull a mark far out, and the centre too.", "Densities of states are of both spins, and are converged to about 5%, except beside narrow peaks and in dips. Those at the Fermi level are averaged over about 0.1 eV, so beside a steep edge they take in its tail."], "caution": "Some of these results are doubtful; see the notes after them.", "structure": {"cell": {"a": 3.806, "b": 3.954, "c": 14.007}, "sites": [["Ag", "1a", 0, 0, 0], ["Ag", "1b", 0, 0.5, 0.1483], ["Ag", "1c", 0.5, 0, 0.4257], ["Ag", "1d", 0.5, 0.5, 0.5775], ["Zn", "1a", 0, 0, 0.2869], ["Zn", "1a", 0, 0, 0.5661], ["Zn", "1b", 0, 0.5, 0.431], ["Zn", "1b", 0, 0.5, 0.8547], ["Zn", "1c", 0.5, 0, 0.146], ["Zn", "1c", 0.5, 0, 0.8579], ["Zn", "1d", 0.5, 0.5, 0.2883], ["Zn", "1d", 0.5, 0.5, 0.9955], ["Ge", "1a", 0, 0, 0.7406]], "relaxed_in": "r²SCAN", "starting_structure": "a calculated one from the Alexandria database"}, "values": {"filled_shells": {"Ag 4d": {"electrons_per_atom": 9.9, "centre_eV": -5.37, "lower_mark_eV": -6.9, "upper_mark_eV": -4.3}, "Zn 3d": {"electrons_per_atom": 10.0, "centre_eV": -7.81, "lower_mark_eV": -8.3, "upper_mark_eV": -7.1}, "Ge 4s": {"electrons_per_atom": 1.8, "centre_eV": -8.31, "lower_mark_eV": -10.6, "upper_mark_eV": -3.0}, "Ge 4p": {"electrons_per_atom": 3.6, "centre_eV": -2.8, "lower_mark_eV": -6.8, "upper_mark_eV": -0.5}}, "states_at_the_fermi_level_per_eV_per_atom": 0.28, "mean_states_per_eV_per_atom_in_ranges_from_the_fermi_level": {"−1.5 to 0 eV": 0.3, "−0.3 to 0 eV": 0.29, "0 to 0.3 eV": 0.25, "0 to 1.5 eV": 0.25}, "shares_at_the_fermi_level_percent": {"Ge 4p": 18, "Ag 4d": 4, "Zn 3d": 1, "Ge 4s": 1, "the rest": 75}, "states_at_the_fermi_level_per_eV_per_atom_of_its_element": {"Ag 4d": 0.037, "Zn 3d": 0.007, "Ge 4s": 0.029, "Ge 4p": 0.66}}, "ground_state": {"method": "r²SCAN", "program": "our DFT code", "energy_above_hull_meV_per_atom": 102, "magnetic_order": "none"}, "notes_on_the_results": {"notes": ["Within 1.5 eV of the Fermi level the density of states, per eV and atom and averaged over about 0.1 eV, is highest (0.33) at −1.25 eV. Within 1.5 eV of the Fermi level it is lowest (0.22) at +0.70 eV.", "The rest of the states lies in shells that aren't named, such as most elements' outer s, or in no orbital, as between the atoms. At the Fermi level it is so large that the named shells are a poor description. Most metals' empty p shells aren't projected on, so their neighbours' counts and shares take in part of that weight."]}, "run_times": {"this_property": ["Our DFT code, r²SCAN single point with density of states (13 atoms, 243 k-points, 1,445-point k-mesh for the density of states): 1.9 min on 16 vCPUs (Intel Xeon)."]}}